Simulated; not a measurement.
{"formula": "Li2Ag3OsO6", "space_group": "C2/m", "property": "refractive index and optical absorption", "method": {"name": "r²SCAN by independent particles, moved to HSE06's gap, without excitons, local fields, phonons or spin–orbit coupling", "program": "dft", "known_error": "We have no test on magnets, and in our tests on 54 other crystals with direct gaps over 1.2 eV, it missed the refractive index measured below the gap by 3% on average."}, "notes": ["Spin–orbit coupling, which is left out, may change the gap and this spectrum.", "The onsets share the error of HSE06's gap. In our one test on a magnet of a 4d or 5d metal HSE06's gap was about 2 eV wider than the measured one, and in 44 magnetic insulators of 3d metals it missed by 0.7 eV on average.", "The remaining notes are on the crystal's structure and ground state.", "The ground state's two gaps alone don't show whether spin–orbit coupling has inverted the bands.", "The magnetic orders were compared without spin–orbit coupling, which is strong on Os, and can change which is lowest.", "r²SCAN can choose the wrong magnetic order, or give one to a crystal that really has none."], "caution": "Some of these results are doubtful; see the notes after them.", "values": {"refractive_index_at_long_wavelengths": 3.46, "electronic_permittivity": 11.9, "refractive_index_at_589_nm": 2.38, "refractive_index_at_589_nm_by_polarisation": {"perpendicular to the ab plane": 2.08, "along b": 2.79, "along a": 2.85}, "birefringence_at_long_wavelengths": 1.083, "birefringence_at_589_nm": 0.772, "abbe_number": null, "onset_of_direct_absorption_at_1_per_μm_eV": 1.16, "onset_above_band_gap_eV": 0.1, "onset_of_direct_absorption_at_10_per_μm_eV": 1.23, "direct_absorption_at_589_nm_per_μm": 35, "efficiency_of_an_ideal_solar_cell_0.5_μm_thick_by_direct_absorption_percent": 29.7}, "structure": {"cell": {"a": 5.18, "b": 8.905, "c": 6.464, "beta": 105.74}, "sites": [["Li", "4g", 0, 0.1666, 0], ["Ag", "2c", 0, 0, 0.5], ["Ag", "4h", 0, 0.3351, 0.5], ["Os", "2b", 0, 0.5, 0], ["O", "4i", 0.1417, 0, 0.832], ["O", "8j", 0.0937, 0.3478, 0.8322]], "relaxed_in": "r²SCAN", "starting_structure": "a calculated one from the Alexandria database"}, "ground_state": {"method": "r²SCAN", "program": "dft", "energy_above_hull_meV_per_atom": 0, "magnetic_order": "antiferromagnetic"}, "notes_on_the_results": {"notes": ["Every transition is moved up by 0.77 eV, which makes the least direct gap 1.09 eV, as in HSE06. The band gap in HSE06 is 1.05 eV, and without phonons nothing is absorbed between the two.", "The transition across r²SCAN's least direct gap is forbidden or nearly so: its Kane energy 2|p|²/m is under 0.01 eV. The first transition at that point whose mean Kane energy is 1 eV or more lies 1.95 eV higher.", "The polarisations' onsets lie close together: their spread, from where one reaches 1 per μm to where all do, is 0.02 eV.", "Up to 8 eV, the mean ε₂, smoothed by 0.1 eV, has peaks of 14 at 1.7 eV, 10 at 3.2 eV and 7.6 at 5.3 eV.", "Light of 589 nm lies above the direct gap, so the index there is the real part of a complex one, which we haven't tested and which can change fast with the wavelength. The mean index doesn't rise from 656 nm to 486, where it is 3.22 and 2.55, so it has no Abbe number.", "Sunlight (AM1.5G) offers 45.6 mA/cm² above the band gap of 1.05 eV, of which a film 500 nm thick on a mirror, with no reflection at its front, absorbs 42.6. With only the radiative loss of a perfect absorber with that gap, a film's efficiency would be 29.7%. That is as uncertain as the absorption near the edge.", "The shift exceeds the gap that it corrects, so the strength of the absorption near the edge is uncertain. Where that absorption is strong, the index is uncertain too, even at long wavelengths. In a magnet one shift for all transitions is crude, and those within an ion's own shell, which colour many such crystals, are missing. If p, d or f levels of Os form a band edge, spin–orbit coupling mixes them, which can brighten a weak or forbidden transition, though not one that parity forbids.", "HSE06 can hold up moments and open a false gap in a compound of a 4d or 5d metal that is really a metal, as many ruthenates and molybdates are.", "The remaining notes are on the crystal's structure and ground state.", "Without a U, the gap in r²SCAN of a compound with moments on an open d shell can be several times too narrow."]}, "run_times": {"this_property": ["HSE06 single point with band energies (24 atoms, 30 k-points, bands at 9 k-points, spin-polarised): 2.3 min on 16 vCPUs (Intel Xeon).", "r²SCAN single point with independent-particle optics (24 atoms, 400 k-points, 191 bands, k·p interpolation between the k-points, spin-polarised): 2.9 min on 16 vCPUs (Intel Xeon).", "r²SCAN single point with independent-particle optics (24 atoms, 400 k-points, 1 k-point for the optics, 38 empty bands, spin-polarised): 45 s on 16 vCPUs (AMD EPYC).", "Together these used 95 vCPU-minutes."]}}